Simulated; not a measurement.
{"formula": "Ba3GaSb2O9", "space_group": "P-3m1", "property": "electric field gradients and quadrupole couplings", "method": {"name": "r²SCAN", "program": "dft", "known_error": "In our tests on 74 crystals, 83 quadrupole couplings of various elements lay typically 10% from the measured ones, and within 25% four times in five, though small ones can be far off."}, "notes": ["The gradients are for atoms at rest. Vzz is the tensor's principal value of largest size. A coupling is the size of eQVzz/h, for the isotope's tabulated quadrupole moment Q (Stone, IAEA, INDC(NDS)-0833, 2021). A site's number counts its element's sites in the structure's order.", "Spin–orbit coupling is left out, which can move the gradients at and beside Sb. In our tests it moved some heavy elements' by next to nothing, and Bi's in Bi₂Se₃ by over half."], "caution": "Some of these results are doubtful; see the notes after them.", "values": {"sites": {"Ba1": {"Vzz_1e21_V_per_m2": -2.35, "asymmetry": 0.0, "isotope": "137Ba", "quadrupole_coupling_size_MHz": 13.4, "highest_NQR_line_MHz": 6.7}, "Ba2": {"Vzz_1e21_V_per_m2": 1.52, "asymmetry": 0.0, "isotope": "137Ba", "quadrupole_coupling_size_MHz": 8.66, "highest_NQR_line_MHz": 4.33}, "Ga": {"Vzz_1e21_V_per_m2": -0.25, "asymmetry": 0.0, "isotope": "69Ga", "quadrupole_coupling_size_MHz": 1.05, "highest_NQR_line_MHz": 0.525}, "Sb": {"Vzz_1e21_V_per_m2": -0.25, "asymmetry": 0.0, "Vzz_axis": "along c", "isotope": "121Sb", "quadrupole_coupling_size_MHz": 3.29, "highest_NQR_line_MHz": 0.987}, "O1": {"Vzz_1e21_V_per_m2": 13.5, "asymmetry": 0.0, "isotope": "17O", "quadrupole_coupling_size_MHz": 8.34, "highest_NQR_line_MHz": 2.5}, "O2": {"Vzz_1e21_V_per_m2": 12.0, "asymmetry": 0.0, "isotope": "17O", "quadrupole_coupling_size_MHz": 7.4, "highest_NQR_line_MHz": 2.22}}}, "structure": {"cell": {"a": 5.796, "c": 7.112}, "sites": [["Ba", "1a", 0, 0, 0], ["Ba", "2d", "1/3", "2/3", 0.3374], ["Ga", "1b", 0, 0, 0.5], ["Sb", "2d", "1/3", "2/3", 0.8238], ["O", "3e", 0.5, 0, 0], ["O", "6i", 0.1657, 0.8343, 0.6659]], "relaxed_in": "r²SCAN", "starting_structure": "a calculated one from the Alexandria database"}, "ground_state": {"method": "r²SCAN", "program": "dft", "energy_above_hull_meV_per_atom": 30, "magnetic_order": "none"}, "notes_on_the_results": {"notes": ["At Sb, a coarser mesh of k-points changes the gradient by 8%.", "By Löwdin's projections, Sb's p orbital along the axis of Vzz holds 0.59 electrons, and the two across it 0.59 each on average. These counts move charge from anions to cations, so they compare only between sites with like neighbours, and to about 0.03 electron. In our tests an imbalance of under 0.2 electron followed the gradient poorly.", "At Ba1, Ba2, Ga, O1 and O2, a coarser mesh of k-points may change the gradient by up to a quarter, or by 0.04 × 10²¹ V/m² where it is small.", "The remaining notes are on the crystal's structure and ground state.", "By the formula's charges, its Sb has a partly filled s shell, so in the real crystal those ions may split into two valences and open a gap. In our tests BaBiO₃, SrBiO₃ and BiO₂ were metals with one Bi site, but had gaps in lower forms with two."]}, "run_times": {"this_property": ["r²SCAN single point with electric field gradients, 2 runs (15 atoms): 8 s (525 k-points) and 10 s (972 k-points) on 16 vCPUs (AMD EPYC).", "r²SCAN single point (15 atoms, 525 k-points): 9 s on 16 vCPUs (AMD EPYC).", "Together these used 7.2 vCPU-minutes."]}}